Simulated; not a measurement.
{"formula": "TaNb2Fe", "space_group": "I4/mmm", "property": "Bader charges", "method": {"name": "r²SCAN, with Bader's analysis of the density", "program": "our DFT code", "known_error": "In our tests on over 100 crystals, our DFT code's and VASP's mean charges of an element differed by 0.01 e in the median, and by about 0.3 e at most, in perchlorates, where our DFT code's match a calculation with all the electrons."}, "notes": ["Sites are numbered by element in the order of the structure's list, and are given only where an element's atoms differ by 0.05 e or more.", "A Bader charge is not an oxidation state: in a salt it's usually smaller, and in an alloy it also counts how the atoms share the space.", "Our own script averages the atoms' charges, and gives any maximum of the density on a bond between two like atoms of a non-metal or metalloid to those atoms.", "Electrons between the atoms, as in an electride, count as an atom's unless the density has a maximum there.", "The values leave out spin–orbit coupling.", "The remaining notes are on the crystal's structure and ground state.", "r²SCAN puts the magnetic metals Cr, Fe and Co too low in energy beside many of their compounds, so one that has been made can seem unstable, most of all where that element is among its competing phases.", "r²SCAN can give a metal moments that are too large, or that the real one lacks, and can choose the wrong order."], "values": {"mean_charges_e": {"Ta": 0.25, "Nb": 0.25, "Fe": -0.75}, "charges_of_unlike_sites_e": {"Nb1": 0.07, "Nb2": 0.43}, "mean_basin_volumes_Å3": {"Ta": 17.4, "Nb": 16.4, "Fe": 15.2}}, "structure": {"cell": {"a": 4.529, "c": 12.754}, "sites": [["Ta", "4e", 0, 0, 0.1319], ["Nb", "4c", 0, 0.5, 0], ["Nb", "4e", 0, 0, 0.3683], ["Fe", "4d", 0, 0.5, 0.25]], "relaxed_in": "r²SCAN", "starting_structure": "a calculated one from the Alexandria database"}, "ground_state": {"method": "r²SCAN", "program": "our DFT code", "energy_above_hull_meV_per_atom": 77, "magnetic_order": "antiferromagnetic"}, "run_times": {"this_property": ["Our DFT code, r²SCAN single point with Bader charges (16 atoms, 392 k-points, spin-polarised): 48 s on 16 vCPUs (AMD EPYC)."]}}